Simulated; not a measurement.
{"material": "amorphous SiO₂/largely crystalline HfO₂ with an oxide layer of 75% Sr and 25% Ho", "family": "dipole layers between amorphous silica and largely crystalline hafnia", "design": {"dopant": "Sr", "codopant": "Ho", "share": 25}, "added_cations_1e14_per_cm2": {"Ho": 1.81, "Sr": 5.44}, "method": "Learned potentials made this structure. NEP89 quenched the two films, and PET-MAD relaxed them, and then, with every mass set to 25 u, melted the middle of the stack at 5000 K, held it at 3200 K for 4.5 ps, cooled it to 1400 K in 9 ps and then to 100 K, and relaxed it. r²SCAN in our DFT code at 500 eV (PAW, Γ point, dipole correction) then relaxed it for up to 12 steps, towards 0.12 eV/Å. Atoms tagged 0 stayed where the potentials put them, and those tagged 2 moved as one body. The undoped stacks' and crystalline oxides' values were calculated beforehand in our DFT code, with the same PAW files. A threshold shift is the vacuum step of a blank, which is the same stack with a layer of HfO₂, less this stack's. The learned potential is poor for open 4f shells, so it melted Y in place of Ho, and only the DFT relaxation tells the two apart. There Ho is trivalent, with its 4f electrons held in the core, so their levels are left out of the gap.", "check_against_measurements": "This method missed its check: for six elements, differences between mean shifts were 0.32 V off, where 0.25 was allowed and predicting no change gives 0.44. That supports a large change's direction, and not its size. The other quantities are unchecked. No measured shift was compared for Ho. Measured with Sr alone, in other stacks: the most negative of five caps of unknown dose (Kirsch et al., Applied Physics Letters, 2008), whose shifts were 0.25 to 0.6 V in size (Sivasubramani et al., VLSI Symposium 2007).", "limits": "There is no silicon channel, gate metal or fixed charge, and the layer was put at the interface by hand. The potentials have no explicit long-range electrostatics. PET-MAD's energies favour large dipoles more than r²SCAN's do, so it probably exaggerates differences between layers. The slab's free faces can set its gap. The melt's height is fixed by an assumed volume for each oxide, which the added thickness mostly repeats.", "note": "This is one small glass. Its step scatters from glass to glass by 0.6 to 1.2 V, depending on the layer, so only the mean of many is a prediction. A state's shares are as our DFT code divides it among the atoms, and another division would give other shares.", "caution": "Some of these results are doubtful; see the notes after them.", "zero_of_the_shifts": "The blank only adds HfO₂ to HfO₂, which should shift nothing, yet its vacuum step lies 0.26 ± 0.05 V from that of the stack with no layer, for an unknown cause. So the zero of these shifts is unsure by about that much, and those from the blank were mostly more negative than the measured ones.", "threshold_shift_of_all_cells_V": {"mean": -0.954, "standard_error": 0.081, "cells": 128, "mean_from_the_stack_with_no_layer": -0.689}, "r2SCAN": {"vacuum_step_hafnia_less_silica_eV": -2.365, "slab_gap_eV": 2.407, "highest_filled_state_shares": {"O": 0.93, "Si": 0.04, "Hf": 0.0, "Ho": 0.0, "Sr": 0.03}, "lowest_empty_state_shares": {"O": 0.4, "Si": 0.0, "Hf": 0.6, "Ho": 0.0, "Sr": 0.0}, "threshold_shift_V": 1.399, "largest_force_left_eV_per_angstrom": 0.119, "dopants": {"Ho": {"effective_coordination_number": 6.01, "oxygen_bond_angstrom": 2.278, "share_of_its_oxygens_on_Si": 0.33, "share_of_its_oxygens_on_Hf": 0.67}, "Sr": {"effective_coordination_number": 5.23, "oxygen_bond_angstrom": 2.558, "share_of_its_oxygens_on_Si": 0.59, "share_of_its_oxygens_on_Hf": 0.45}}, "Si_O_Si_bridges": 43, "oxygens_on_one_Si": 11, "O_O_bonds": 0}, "HSE06_on_that_structure": {"vacuum_step_hafnia_less_silica_eV": -2.535, "slab_gap_eV": 3.434}, "structure_from_the_learned_potentials": {"cell_angstrom": [10.5, 10.5, 29.0], "elements": "O Si Si Si O O O Si O O O O O O O Si O O Si Si O O Si O O Si O O Si O Si O Si O Si O O O Si O O O O O Si Si O O O Si O O O O Si O O Si O O O O O Si O Si O Si Si Si O O O O Hf O O O Hf Hf O Hf O Hf Hf O O Hf O O O O Hf O O O O Hf Hf O O O Hf O O Hf O O O O Hf O Hf Hf O O Hf Hf Hf O O O O O O O O O Hf O O Hf Hf Hf Hf O O O O Hf O O O O Ho O O O O O O Sr Ho Sr Sr O O Sr Sr Sr O", "tags": "00010101100101010011101101110001011110000001000010010101011110101100010112121211111222221212111212222222112122211212121121221211112122121122211111111111111111111", "positions_angstrom": [[7.743, 0.365, 5.528], [9.655, 6.299, 8.146], [7.18, 1.645, 6.403], [8.575, 6.348, 11.065], [1.966, 5.513, 5.73], [2.986, 3.712, 9.823], [10.245, 7.582, 7.361], [0.169, 1.314, 9.822], [7.738, 3.759, 16.392], [6.762, 8.245, 5.333], [7.498, 1.3, 7.981], [9.434, 0.29, 10.036], [8.402, 5.485, 7.496], [4.792, 1.299, 14.113], [0.429, 5.288, 8.068], [0.105, 1.264, 12.564], [3.124, 0.401, 6.754], [3.268, 7.054, 7.492], [1.683, 7.792, 15.015], [3.814, 3.466, 11.253], [9.422, 7.068, 12.173], [9.973, 4.476, 5.776], [5.378, 6.2, 11.056], [6.972, 6.463, 10.961], [5.882, 6.712, 7.32], [3.371, 6.829, 12.973], [4.815, 2.171, 11.562], [7.144, 10.124, 10.114], [1.796, 0.036, 7.624], [5.55, 1.588, 6.203], [4.544, 6.226, 8.078], [6.757, 0.396, 12.404], [3.195, 3.532, 8.17], [9.307, 6.789, 9.634], [0.932, 0.366, 15.303], [10.007, 0.689, 15.892], [3.07, 8.07, 14.076], [1.057, 1.199, 8.518], [6.973, 10.341, 8.53], [4.412, 6.795, 5.194], [4.245, 4.676, 7.696], [9.366, 8.758, 5.342], [4.045, 2.17, 8.279], [4.92, 4.682, 11.356], [7.913, 9.271, 5.922], [8.308, 4.665, 6.098], [7.144, 5.593, 5.295], [2.264, 9.379, 8.669], [2.69, 3.436, 12.417], [2.872, 6.86, 5.914], [5.365, 10.351, 8.172], [4.708, 6.583, 9.635], [7.734, 9.245, 7.571], [2.341, 0.794, 16.023], [6.051, 6.814, 5.709], [10.03, 2.822, 12.494], [7.751, 3.126, 6.072], [8.044, 0.497, 11.223], [1.016, 0.985, 11.229], [4.839, 7.114, 12.297], [2.235, 6.92, 11.838], [1.903, 3.441, 7.158], [8.866, 4.729, 11.217], [0.908, 4.65, 6.635], [3.347, 5.516, 13.923], [5.772, 1.643, 12.791], [0.64, 10.018, 6.653], [0.274, 8.526, 6.162], [4.538, 0.976, 7.321], [9.124, 3.17, 11.127], [1.712, 7.989, 5.524], [7.899, 2.154, 11.024], [0.762, 9.238, 18.189], [2.161, 5.847, 21.985], [10.045, 2.381, 19.722], [10.134, 2.352, 21.778], [6.888, 7.759, 16.116], [2.162, 9.348, 21.988], [6.407, 2.542, 15.47], [4.741, 6.035, 19.732], [4.786, 3.568, 15.788], [9.876, 5.935, 19.623], [3.269, 5.676, 18.387], [3.628, 9.346, 23.385], [6.292, 0.603, 22.283], [7.407, 2.354, 21.986], [4.88, 5.852, 21.801], [6.292, 7.601, 22.284], [8.502, 9.326, 17.848], [4.923, 0.6, 23.758], [0.667, 5.902, 18.059], [7.738, 4.103, 23.802], [9.857, 9.382, 19.555], [5.769, 4.151, 20.069], [0.622, 2.476, 18.091], [7.405, 9.353, 21.988], [3.478, 7.651, 19.972], [3.628, 2.346, 23.385], [8.884, 2.351, 23.366], [10.177, 7.602, 23.733], [7.736, 0.604, 23.801], [10.133, 5.85, 21.778], [3.626, 5.846, 23.383], [4.879, 9.352, 21.802], [0.767, 7.531, 20.126], [4.867, 2.218, 19.701], [2.48, 7.596, 23.802], [5.918, 9.357, 18.11], [2.48, 4.096, 23.801], [4.923, 7.598, 23.759], [1.048, 0.596, 22.266], [5.942, 5.879, 18.075], [2.07, 7.642, 18.444], [1.048, 4.096, 22.264], [0.72, 0.622, 20.153], [2.479, 0.596, 23.806], [7.207, 4.276, 18.267], [8.884, 5.85, 23.366], [1.902, 4.12, 18.072], [6.312, 2.352, 18.198], [10.178, 4.098, 23.734], [0.821, 4.156, 20.105], [10.175, 0.601, 23.734], [4.923, 4.1, 23.76], [6.04, 7.6, 20.055], [4.88, 2.353, 21.802], [6.13, 0.536, 20.076], [6.792, 0.648, 16.151], [4.617, 9.359, 19.679], [3.349, 2.804, 18.564], [2.162, 2.345, 21.988], [7.281, 7.642, 18.03], [1.047, 7.597, 22.264], [8.883, 9.351, 23.366], [7.203, 0.41, 18.165], [7.406, 5.852, 21.987], [2.426, 7.465, 16.421], [8.764, 7.655, 19.739], [7.738, 7.601, 23.8], [6.292, 4.102, 22.284], [10.133, 9.351, 21.778], [1.783, 4.035, 16.108], [3.618, 0.611, 19.892], [8.513, 5.907, 17.943], [2.057, 0.659, 18.32], [3.35, 9.295, 18.054], [6.73, 2.771, 13.549], [8.792, 0.809, 19.382], [0.618, 6.666, 14.629], [9.272, 0.287, 12.538], [8.715, 3.969, 19.57], [9.919, 5.124, 16.03], [3.057, 3.004, 14.563], [4.52, 9.787, 15.736], [0.755, 5.272, 12.573], [1.102, 1.169, 13.837], [10.155, 2.864, 9.911], [4.491, 5.976, 16.01], [8.538, 9.483, 15.052], [1.024, 8.501, 10.377], [0.914, 9.242, 14.979]]}, "structure_after_r2SCAN": {"cell_angstrom": [10.5, 10.5, 29.0], "elements": "O Si Si Si O O O Si O O O O O O O Si O O Si Si O O Si O O Si O O Si O Si O Si O Si O O O Si O O O O O Si Si O O O Si O O O O Si O O Si O O O O O Si O Si O Si Si Si O O O O Hf O O O Hf Hf O Hf O Hf Hf O O Hf O O O O Hf O O O O Hf Hf O O O Hf O O Hf O O O O Hf O Hf Hf O O Hf Hf Hf O O O O O O O O O Hf O O Hf Hf Hf Hf O O O O Hf O O O O Ho O O O O O O Sr Ho Sr Sr O O Sr Sr Sr O", "tags": "00010101100101010011101101110001011110000001000010010101011110101100010112121211111222221212111212222222112122211212121121221211112122121122211111111111111111111", "positions_angstrom": [[7.743, 0.365, 5.528], [9.655, 6.299, 8.146], [7.18, 1.645, 6.403], [8.489, 6.419, 11.012], [1.966, 5.513, 5.73], [2.97, 3.775, 9.809], [10.245, 7.582, 7.361], [0.101, 1.4, 9.742], [7.503, 4.113, 16.122], [6.762, 8.245, 5.333], [7.498, 1.3, 7.981], [9.399, 0.339, 9.991], [8.402, 5.485, 7.496], [4.694, 1.443, 13.993], [0.429, 5.288, 8.068], [0.014, 1.452, 12.455], [3.124, 0.401, 6.754], [3.268, 7.054, 7.492], [1.544, 8.089, 14.773], [3.792, 3.575, 11.237], [9.35, 7.058, 12.156], [9.973, 4.476, 5.776], [5.311, 6.327, 11.051], [6.894, 6.625, 10.974], [5.882, 6.712, 7.32], [3.193, 7.199, 12.711], [4.784, 2.263, 11.431], [7.138, 10.118, 10.118], [1.796, 0.036, 7.624], [5.55, 1.588, 6.203], [4.544, 6.226, 8.078], [6.71, 0.494, 12.384], [3.195, 3.532, 8.17], [9.259, 6.863, 9.599], [0.736, 0.608, 15.178], [9.81, 0.973, 15.723], [2.849, 8.468, 13.766], [1.057, 1.199, 8.518], [6.973, 10.341, 8.53], [4.412, 6.795, 5.194], [4.245, 4.676, 7.696], [9.366, 8.758, 5.342], [4.045, 2.17, 8.279], [4.863, 4.816, 11.424], [7.913, 9.271, 5.922], [8.308, 4.665, 6.098], [7.144, 5.593, 5.295], [2.264, 9.379, 8.669], [2.683, 3.516, 12.415], [2.872, 6.86, 5.914], [5.365, 10.351, 8.172], [4.667, 6.612, 9.614], [7.734, 9.245, 7.571], [2.151, 1.078, 15.874], [6.051, 6.814, 5.709], [9.914, 2.987, 12.346], [7.751, 3.126, 6.072], [7.992, 0.574, 11.171], [0.944, 1.167, 11.157], [4.727, 7.362, 12.171], [2.096, 7.185, 11.548], [1.903, 3.441, 7.158], [8.666, 4.792, 11.015], [0.908, 4.65, 6.635], [3.064, 5.911, 13.662], [5.697, 1.753, 12.684], [0.64, 10.018, 6.653], [0.274, 8.526, 6.162], [4.538, 0.976, 7.321], [9.006, 3.262, 10.966], [1.712, 7.989, 5.524], [7.808, 2.205, 10.909], [0.563, 9.554, 17.924], [1.93, 6.177, 21.709], [9.832, 2.705, 19.449], [9.904, 2.682, 21.502], [6.506, 8.111, 15.889], [1.931, 9.678, 21.712], [6.216, 2.794, 15.288], [4.514, 6.349, 19.456], [4.546, 3.758, 15.555], [9.666, 6.259, 19.332], [3.031, 5.969, 18.153], [3.397, 9.676, 23.109], [6.061, 0.934, 22.007], [7.177, 2.685, 21.71], [4.649, 6.183, 21.525], [6.061, 7.932, 22.008], [8.277, 9.617, 17.602], [4.692, 0.93, 23.482], [0.444, 6.214, 17.754], [7.507, 4.434, 23.526], [9.65, 9.69, 19.274], [5.558, 4.473, 19.801], [0.418, 2.772, 17.835], [7.174, 9.683, 21.712], [3.264, 7.966, 19.706], [3.397, 2.676, 23.109], [8.654, 2.682, 23.09], [9.946, 7.932, 23.457], [7.506, 0.935, 23.525], [9.902, 6.181, 21.502], [3.396, 6.177, 23.107], [4.649, 9.682, 21.526], [0.556, 7.842, 19.843], [4.655, 2.552, 19.422], [2.249, 7.926, 23.526], [5.698, 9.701, 17.875], [2.249, 4.427, 23.525], [4.692, 7.928, 23.482], [0.817, 0.927, 21.99], [5.706, 6.188, 17.8], [1.878, 7.955, 18.166], [0.817, 4.427, 21.987], [0.509, 0.945, 19.893], [2.248, 0.926, 23.53], [6.992, 4.613, 17.99], [8.654, 6.181, 23.09], [1.673, 4.425, 17.782], [6.098, 2.67, 17.909], [9.947, 4.428, 23.458], [0.602, 4.482, 19.832], [9.944, 0.932, 23.458], [4.692, 4.43, 23.484], [5.822, 7.918, 19.772], [4.65, 2.684, 21.526], [5.921, 0.881, 19.823], [6.679, 0.928, 15.941], [4.392, 9.685, 19.424], [3.127, 3.113, 18.298], [1.932, 2.676, 21.712], [7.024, 7.964, 17.781], [0.816, 7.928, 21.988], [8.653, 9.681, 23.09], [7.009, 0.723, 17.936], [7.176, 6.182, 21.71], [2.362, 7.789, 16.152], [8.552, 7.966, 19.488], [7.507, 7.931, 23.524], [6.061, 4.432, 22.008], [9.902, 9.682, 21.502], [1.58, 4.281, 15.83], [3.415, 0.946, 19.652], [8.279, 6.251, 17.664], [1.863, 0.983, 18.116], [3.126, 9.625, 17.828], [6.627, 2.932, 13.384], [8.599, 1.124, 19.127], [0.486, 6.958, 14.428], [9.211, 0.434, 12.476], [8.507, 4.292, 19.276], [9.692, 5.46, 15.707], [2.832, 2.938, 14.505], [4.425, 9.885, 15.551], [0.834, 5.406, 12.447], [0.993, 1.407, 13.731], [10.031, 2.929, 9.75], [4.295, 6.154, 15.666], [8.291, 9.846, 14.768], [0.767, 8.65, 10.225], [0.719, 9.506, 14.843]]}, "notes_on_the_results": {"known_limit": "Where our DFT code holds a lanthanide's 4f shell in the core, it uses pslibrary's PAW files with an added f projector. That projector was set by agreement with VASP, so a repeat in VASP isn't wholly independent. "}, "run_times": ["melt and quench of 2 cells with the learned potential PET-MAD, 64 runs (161 atoms): 2,515 to 6,656 s each on 4 vCPUs (AMD EPYC, Intel Xeon).", "r²SCAN relaxation in our DFT code, 128 runs (161 atoms): 128 to 1,848 s each on 16 vCPUs (AMD EPYC, Intel Xeon).", "HSE06 single point in our DFT code, 4 runs (161 atoms): 502 to 836 s each on 16 vCPUs (AMD EPYC, Intel Xeon)."]}